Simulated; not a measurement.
{"formula": "Li4MnFeO6", "space_group": "C2", "property": "electric field gradients and quadrupole couplings", "method": {"name": "r²SCAN+U (U = 1.7 eV on Mn and 2.5 eV on Fe)", "program": "dft", "known_error": "In our tests on 74 crystals, none a known magnet or with a U, 83 quadrupole couplings lay typically 10% from the measured ones, but small ones can be far off, and in four salts with nearly degenerate d orbitals Fe's Mössbauer splittings were mostly 1.6 to 3 times too large."}, "notes": ["The gradients are for atoms at rest. Vzz is the tensor's principal value of largest size. A coupling is the size of eQVzz/h, for the isotope's tabulated quadrupole moment Q (Stone, IAEA, INDC(NDS)-0833, 2021). A site's number counts its element's sites in the structure's order.", "The gradients are those of the magnetic state, whose order, uneven filling of the orbitals or slight distortion can give a site a gradient or an asymmetry that the structure's symmetry forbids. Where it makes a site's atoms differ, the largest is given. An NQR line leaves out the hyperfine field of that order, which would split it.", "The remaining notes are on the crystal's structure and ground state.", "In our tests on oxides, the gap in r²SCAN with a U missed measured ones by 0.5 eV on average, and was about as often too wide as too narrow.", "r²SCAN+U can choose the wrong magnetic order, or give one to a crystal that really has none."], "caution": "The crystal's structure or ground state is in some doubt; see the notes after the results.", "structure": {"cell": {"a": 4.91, "b": 8.67, "c": 4.98, "beta": 108.28}, "sites": [["Li", "2a", 0, 0, 0], ["Li", "2a", 0, 0.3187, 0], ["Li", "2a", 0, 0.65, 0], ["Li", "2b", 0, 0.1577, 0.5], ["Mn", "2b", 0, 0.4963, 0.5], ["Fe", "2b", 0, 0.829, 0.5], ["O", "4c", 0.2229, 0.653, 0.7288], ["O", "4c", 0.2372, 0.4822, 0.2676], ["O", "4c", 0.243, 0.8385, 0.2814]], "relaxed_in": "r²SCAN+U (U = 1.7 eV on Mn and 2.5 eV on Fe)", "starting_structure": "a calculated one from the Open Quantum Materials Database"}, "values": {"sites": {"Li1": {"Vzz_1e21_V_per_m2": 0.059, "asymmetry": 0.39, "isotope": "7Li", "quadrupole_coupling_size_MHz": 0.057, "highest_NQR_line_MHz": 0.029}, "Li2": {"Vzz_1e21_V_per_m2": 0.11, "asymmetry": 0.2, "isotope": "7Li", "quadrupole_coupling_size_MHz": 0.107, "highest_NQR_line_MHz": 0.054}, "Li3": {"Vzz_1e21_V_per_m2": -0.159, "asymmetry": 0.12, "isotope": "7Li", "quadrupole_coupling_size_MHz": 0.154, "highest_NQR_line_MHz": 0.077}, "Li4": {"Vzz_1e21_V_per_m2": -0.067, "asymmetry": 0.06, "isotope": "7Li", "quadrupole_coupling_size_MHz": 0.065, "highest_NQR_line_MHz": 0.032}, "Mn": {"Vzz_1e21_V_per_m2": -2.77, "asymmetry": 0.09, "Vzz_axis": "towards a neighbouring O", "isotope": "55Mn", "quadrupole_coupling_size_MHz": 22.1, "highest_NQR_line_MHz": 6.61}, "Fe": {"Vzz_1e21_V_per_m2": 3.53, "asymmetry": 0.04}, "O1": {"Vzz_1e21_V_per_m2": -6.56, "asymmetry": 0.74, "isotope": "17O", "quadrupole_coupling_size_MHz": 4.06, "highest_NQR_line_MHz": 1.12}, "O2": {"Vzz_1e21_V_per_m2": -5.33, "asymmetry": 0.4, "isotope": "17O", "quadrupole_coupling_size_MHz": 3.3, "highest_NQR_line_MHz": 0.961}, "O3": {"Vzz_1e21_V_per_m2": -7.74, "asymmetry": 0.77, "isotope": "17O", "quadrupole_coupling_size_MHz": 4.79, "highest_NQR_line_MHz": 1.32}}}, "ground_state": {"method": "r²SCAN+U", "program": "dft", "energy_above_hull_meV_per_atom": 10, "magnetic_order": "antiferromagnetic"}, "notes_on_the_results": {"notes": ["By Löwdin's projections, Mn's d orbitals hold 5.01 electrons, and dxy + dx²−y² − (dxz + dyz)/2 − dz² is −0.04, with z along the axis of Vzz. These counts move charge from anions to cations, so they compare only between sites with like neighbours, and to about 0.03 electron. A positive imbalance makes Vzz more positive, but uneven p orbitals, which aren't counted, often outweigh it.", "The remaining notes are on the crystal's structure and ground state.", "The electrons with a U may settle in several states, and this is the lowest that a search found in this cell."]}, "run_times": {"this_property": ["r²SCAN+U single point with electric field gradients (24 atoms, 224 k-points, spin-polarised): 34 s on 16 vCPUs (Intel Xeon).", "r²SCAN+U single point (24 atoms, 224 k-points, spin-polarised): 41 s on 16 vCPUs (Intel Xeon).", "Together these used 20 vCPU-minutes."]}}